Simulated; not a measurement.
{"property": "core-level binding energies and their shifts (XPS)", "surface": "hydroxylated α-Al₂O₃(0001), with 15.3 bridging OH per nm²", "species": "What this step leaves on the surface.", "step": "Later ligand exchange, on hydroxylated α-Al₂O₃(0001), with 15.3 bridging OH per nm²: first AlEt₃ monomer binds at O–H and loses Et as C₂H₆; and in this step the grafted group loses Et as C₂H₆ to another O–H", "equation": "O–H* + O–AlEt₂* → (O)₂AlEt* + C₂H₆", "notation": "A star marks what is bound to the surface. The atoms before a grafted atom count the surface's hydrogens that its ligands have taken, and it may be bonded to more. Et is ethyl.", "molecules": ["AlEt₃, triethylaluminium", "C₂H₆, ethane"], "structure_from": "r²SCAN+rVV10 in our DFT code relaxed it, after a search with a learned potential. In that functional the step's energy is -1.68 eV, where a negative one is downhill. That doesn't show that the step occurs, and the product may have lower forms.", "series": ["Core levels after a step on several surfaces: first AlEt₃ monomer binds at X–H and loses Et as C₂H₆; and in this step the grafted group loses Et as C₂H₆ to another X–H, changing the surface", "Core levels after a step on hydroxylated α-Al₂O₃(0001), with 15.3 bridging OH per nm²: first MEt₃ binds at O–H and loses Et as C₂H₆; and in this step the grafted group loses Et as C₂H₆ to another O–H, changing the central atom M", "Core levels after a step on hydroxylated α-Al₂O₃(0001), with 15.3 bridging OH per nm²: first AlL₃ binds at O–H and loses L as HL; and in this step the grafted group loses L as HL to another O–H, changing the ligand L", "Core levels after a step on hydroxylated α-Al₂O₃(0001), with 15.3 bridging OH per nm²: AlEt₃ monomer loses one Et after another, the first as it arrives from the gas, changing the number of ligands already lost"], "slab": "The slab was cut from the bulk crystal, with 4 Al–O₃–Al layers, of which the lowest is held. Each outer Al was replaced by three H. Its back is bare and relaxed. Here its cell has 50 Al, 84 O, 24 H and 2 C in all, on 1.37 nm², which makes 0.73 of the added species per nm².", "definition": "A binding energy is the energy that takes one electron out of that atom's core shell, with the other electrons relaxed and the nuclei held, as in the main line of an X-ray photoelectron spectrum (XPS). It counts from the clean face's vacuum level, with the substrate's own lines held where they are on the clean face, as spectra are aligned in practice. A measured spectrum counts from the sample's Fermi level, and so lies several eV lower, so it's the distances between the lines here, the substrate's included, that compare with one. A shift is this line less the other, so that a positive one is a higher binding energy. Its initial-state part is the change in the depth of the shell's Kohn–Sham level without a hole, and its final-state part is the rest, which is negative where the hole is better screened. Satellites, multiplets and vibrations are left out.", "method": "Plane-wave PAW DFT in VASP 6.6.1, in r²SCAN, HSE06 and PBEsol, all on that one structure, with a cutoff of 450 eV, real-space projectors, Gaussian smearing of 0.05 eV, the Γ point, and the Coulomb kernel cut off across the vacuum. The PAW files are Al_GW, O, H and C. Each energy is the difference of two self-consistent total energies, with and without the hole (ΔSCF). The hole is spherical and has no spin, and the rest of the core is frozen. The runs have no spin. The electron leaves the slab. Our own classical correction turns the thin slab, with a hole in every cell, into a thick solid with one hole. It treats the hole as a charge in a layered dielectric (after Komsa and Pasquarello, Phys. Rev. Lett. 110, 095505, 2013), whose permittivity is the slab's own answer to a field in r²SCAN. With a hole the bands' fillings are held, with few or no empty bands, so VASP's warnings of too few bands and of their order are expected. The energy is minimised until a step gains under 3 meV, or for at most 16 steps (twice, if those still gain over 30), in PBEsol from the ground state's orbitals, and then in each other functional from the last one's. That aims at the state which grows out of the ground state, though where the hole pulls an empty level down, electrons can drift into it. Charges are Bader's, from critic2, and count the hole's own. They're only a rough guide to a shift, since a hole makes its atom's basin swell, and the border between two atoms of one element moves easily. So a species' gain of Bader electrons overstates what the hole draws from the slab, most of all where its atom is bonded to the surface. A bond here is a distance within about 0.4 Å of the sum of two covalent radii. For H that is 0.3 Å, so a line's fragment may be named without an H that bridges to the surface.", "scale": "The calculation gives only differences, so each functional is made to match one measured line of each element, which no shift depends on: Al 2p3/2 at 72.7 eV from the Fermi level in aluminium (as given by Preobrajenski et al., 2021), with HSE06 made to match r²SCAN on AlCl3 gas instead; C 1s at 290.84 eV in CH4 gas (as given by Wang and Chong, 2025); O 1s at 539.9 eV in H2O gas (as given by Ozaki et al., 2016). ", "known_errors": "Our lab check was on OH, water and small molecules on oxides, half of them on TiO₂. r²SCAN missed 14 measured shifts between two lines of one element in one sample by 0.30 eV on average, or 11% of their mean size (HSE06 by 0.31 eV and PBEsol by 0.29 eV), and by 1.1 at most, and had the right sign in 14 of the 14 of 0.2 eV or more. It missed 4 distances between lines of unlike elements by 0.34 eV on average, or 0.16% (HSE06 by 0.26 eV and PBEsol by 0.53 eV), and by 0.5 at most. That met our own marks. It had no case like this one, with such a species on this sort of substrate, so these values' errors may be larger. The scale of Al is set in a metallic crystal, and carries over to other materials less well. On such scales r²SCAN's binding energies of gases were off from measurements by -0.1 to +0.1 eV for Sn, -1.2 to -0.3 eV for Ti, -1.1 to -0.3 eV for Cr, +0.3 to +0.4 eV for Fe and +0.2 to +0.9 eV for Co (at most 0.3%), and no other element was tested. A distance between such a line and another element's has that error too, and shifts between like compounds should be surer. On the molecules by which we chose the PAW files, r²SCAN's shifts differed on average from those of all-electron PySCF, whose whole core relaxes, by 0.15 eV for Al (6%; 6 molecules; 0.09 eV in the final-state part alone), 0.05 eV for C (1%; 10 molecules; 0.03 eV in the final-state part alone) and 0.03 eV for O (2%; 8 molecules; 0.05 eV in the final-state part alone). In tests on a few insulators and semiconductors, a line moved by 0.03 eV on average and 0.16 at most with the holes twice as far apart, at the same coverage (21 holes, in PBEsol); by 0.03 eV on average and 0.10 at most with a thicker slab (9 holes, in PBEsol); by 0.01 eV on average and 0.08 at most with a finer k-mesh (15 holes, in PBEsol); by 0.03 eV on average and 0.13 at most with a cutoff of 600 eV and exact projectors (9 holes, in r²SCAN). Between our thin slabs of one compound, the distance of the substrate's own lines from each other varies by up to about 0.4 eV (0.7 in SrTiO₃). No shift of a surface species from a free molecule was checked against measurements, and such a one also has the error of the face's vacuum level. The lines are for this coverage, and include the field of the species in the other cells. In three PBEsol tests outside metals, a quarter of the coverage moved a line by 0.14 to 0.37 eV, or 14 to 27% of the species' change to the vacuum level. A line also depends on its structure: bonds 0.02 Å shorter moved one molecule's Hf 4f by 0.22 eV.", "substrate": {"about": "Its own lines are of a hole on one atom near the clean slab's middle, which is only 4 Å under its outermost atoms, moved by their initial-state shifts to the mean of that element's atoms there.", "binding_energy_eV": {"Al 2p3/2": {"r²SCAN": 77.52, "HSE06": 77.42, "PBEsol": 77.28}, "O 1s": {"r²SCAN": 534.24, "HSE06": 534.16, "PBEsol": 534.34}}, "standard_deviation_of_those_atoms'_levels_in_r²SCAN_eV": {"Al": 0.13, "O": 0.04}, "electronic_permittivity_in_the_slab's_middle_in_r²SCAN": 3.1, "change_of_the_vacuum_level_from_the_clean_face's_in_r²SCAN_eV": 0.38}, "lines": [{"line": "Al 2p3/2", "atom": "Al1", "which_is": "Al in C2H5Al, bonded to C, and to 3 O of the surface", "atoms_like_it_with_itself": 1, "bond_lengths_ang": {"C": [1.97], "surface O": [1.73, 1.74, 1.88]}, "height_over_the_clean_face's_outermost_heavy_atom_ang": 0.7, "binding_energy_eV": {"r²SCAN": 77.14, "HSE06": 77.08, "PBEsol": 77.02}, "shifts": [{"from": "the substrate's own line", "eV": {"r²SCAN": -0.38, "HSE06": -0.34, "PBEsol": -0.26}, "initial-state_part_in_r²SCAN_eV": -0.66, "final-state_part_in_r²SCAN_eV": 0.28}, {"from": "free AlEt3's Al bonded to 3 C", "eV": {"r²SCAN": -1.76, "HSE06": -1.8, "PBEsol": -1.85}, "initial-state_part_in_r²SCAN_eV": -1.07, "final-state_part_in_r²SCAN_eV": -0.69}], "in_r²SCAN": {"bader_charge_without_and_with_the_hole_e": [2.43, 2.77], "species'_gain_of_bader_electrons_with_the_hole": 0.36, "correction_for_the_hole's_images_already_included_eV": 2.32}}, {"line": "C 1s", "atom": "C2", "which_is": "C in C2H5Al, bonded to 2 H, C and Al", "atoms_like_it_with_itself": 1, "bond_lengths_ang": {"H": [1.1, 1.1], "C": [1.54], "Al": [1.97]}, "height_over_the_clean_face's_outermost_heavy_atom_ang": 2.6, "binding_energy_eV": {"r²SCAN": 287.8, "HSE06": 287.85, "PBEsol": 287.93}, "shifts": [{"from": "free AlEt3's C bonded to 2 H, C and Al", "eV": {"r²SCAN": -1.56, "HSE06": -1.55, "PBEsol": -1.55}, "initial-state_part_in_r²SCAN_eV": -0.94, "final-state_part_in_r²SCAN_eV": -0.62}], "in_r²SCAN": {"bader_charge_without_and_with_the_hole_e": [-0.62, -1.27], "species'_gain_of_bader_electrons_with_the_hole": 0.11, "correction_for_the_hole's_images_already_included_eV": 2.57}}, {"line": "C 1s", "atom": "C3", "which_is": "C in C2H5Al, bonded to 3 H and C", "atoms_like_it_with_itself": 1, "bond_lengths_ang": {"H": [1.09, 1.1, 1.1], "C": [1.54]}, "height_over_the_clean_face's_outermost_heavy_atom_ang": 3.1, "binding_energy_eV": {"r²SCAN": 289.21, "HSE06": 289.23, "PBEsol": 289.22}, "shifts": [{"from": "free AlEt3's C bonded to 3 H and C", "eV": {"r²SCAN": -1.13, "HSE06": -1.12, "PBEsol": -1.14}, "initial-state_part_in_r²SCAN_eV": -0.35, "final-state_part_in_r²SCAN_eV": -0.78}], "in_r²SCAN": {"bader_charge_without_and_with_the_hole_e": [0.01, -1.1], "species'_gain_of_bader_electrons_with_the_hole": 0.08, "correction_for_the_hole's_images_already_included_eV": 2.63}}, {"line": "O 1s", "atom": "O4", "which_is": "surface O bonded to H and 2 Al, and to Al of the species", "atoms_like_it_with_itself": 1, "bond_lengths_ang": {"H": [0.97], "Al": [1.9, 2.12], "species Al": [1.88]}, "height_over_the_clean_face's_outermost_heavy_atom_ang": 0.1, "binding_energy_eV": {"r²SCAN": 537.21, "HSE06": 537.13, "PBEsol": 537.14}, "shifts": [{"from": "the substrate's own line", "eV": {"r²SCAN": 2.97, "HSE06": 2.97, "PBEsol": 2.8}, "initial-state_part_in_r²SCAN_eV": 2.2, "final-state_part_in_r²SCAN_eV": 0.77}], "in_r²SCAN": {"bader_charge_without_and_with_the_hole_e": [-1.51, -0.95], "correction_for_the_hole's_images_already_included_eV": 2.23}}, {"line": "O 1s", "atom": "O5", "which_is": "surface O bonded to 2 Al, and to Al of the species", "atoms_like_it_with_itself": 2, "bond_lengths_ang": {"Al": [1.78, 1.89], "species Al": [1.73]}, "height_over_the_clean_face's_outermost_heavy_atom_ang": 0.0, "binding_energy_eV": {"r²SCAN": 534.07, "HSE06": 533.98, "PBEsol": 534.16}, "shifts": [{"from": "the substrate's own line", "eV": {"r²SCAN": -0.17, "HSE06": -0.17, "PBEsol": -0.18}, "initial-state_part_in_r²SCAN_eV": -0.59, "final-state_part_in_r²SCAN_eV": 0.42}], "in_r²SCAN": {"bader_charge_without_and_with_the_hole_e": [-1.65, -0.93], "range_of_the_like_atoms'_initial-state_shifts_from_this_one_eV": [0.0, 0.13], "correction_for_the_hole's_images_already_included_eV": 2.2}}], "agreement_of_the_functionals": {"shifts_whose_sign_they_agree_on": 6, "shifts_whose_sign_they_disagree_on": 0, "their_mean_span": "0.07 eV, or 5% of the shifts' mean size"}, "clean_face's_top_atoms'_binding_energies_in_r²SCAN_eV": ["O bonded to H and 2 Al, 0.0 Å deep: 535.89", "Al bonded to 6 O, 0.9 Å deep: 77.47", "Al bonded to 6 O, 1.2 Å deep: 77.80", "O bonded to 4 Al, 2.2 Å deep: 534.48"], "structure": {"about": "In Å, with z along the outward normal. The atoms with lines are numbered, and the rest of the species and the slab's nearest atoms follow.", "cell_ang": [[12.576, 0.0, 0.0], [-6.288, 10.891, 0.0], [0.0, 0.0, 21.0]], "atoms": ["Al1 0.00 0.00 0.00", "C2 -0.12 0.18 1.96", "C3 -1.51 0.63 2.44", "O4 -0.32 1.75 -0.61", "O5 1.50 -0.45 -0.72", "H -1.79 1.61 2.03", "H -2.28 -0.08 2.13", "H -1.59 0.72 3.53", "H 0.13 -0.77 2.44", "H 0.64 0.88 2.33", "H -0.26 2.37 0.13", "O -1.31 -0.91 -0.70", "Al 2.65 0.62 -1.56", "Al 1.77 -1.92 -1.88", "Al -1.86 2.23 -1.62", "Al 0.94 2.75 -1.99", "H -2.76 0.93 0.20", "H 0.88 -2.72 0.17", "O 2.95 -0.78 -2.84", "O 2.24 2.18 -0.70", "O 0.66 4.17 -0.69", "O 3.14 -2.49 -0.68", "O 0.60 -2.92 -0.73", "H -3.70 -1.16 0.19", "O -0.69 3.17 -2.82", "O 1.27 1.15 -2.85", "H 1.15 3.89 0.08", "O -1.53 0.78 -2.82", "O 0.19 -1.51 -2.85", "O -2.98 1.11 -0.72", "H 3.86 -1.83 -0.61", "O -2.22 3.74 -0.67", "O 4.21 0.19 -0.75", "H -1.49 4.39 -0.67"]}, "run_times": ["the ground state of a slab in VASP, in PBEsol and then r²SCAN and then HSE06, with its answer to a field (160 atoms): 1,707 s on 16 vCPUs (AMD EPYC).", "a core hole of a slab in VASP, in PBEsol and then r²SCAN and then HSE06, 5 runs (160 atoms): 656 to 1,491 s each on 16 vCPUs (AMD EPYC, Intel Xeon)."]}